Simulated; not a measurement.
{"property": "capture of carriers at a defect's level", "host": "4H-SiC", "formula": "SiC", "space_group": "P6_3mc", "defect": "an interstitial O next to an interstitial O", "symbol": "O_i–O_i", "level": "(+1/0)", "method": "Every value is calculated by DFT, and not measured, in our plane-wave PAW DFT code. Each is under its method's name: the screened hybrid HSE06; DD-r²SCAN, which is r²SCAN with a share of 1/ε∞ = 0.151 of unscreened exact exchange; the middle-range hybrid HISS; or plain r²SCAN, whose gap is too narrow. The cell has 160 sites, on r²SCAN's lattice, with a shifted 2×2×2 k-mesh and smooth cutoffs centred on 510 eV (HSE06 and HISS) and 540 eV (DD-r²SCAN and r²SCAN). Each charge's start came from a search of many sites, shapes and spins in r²SCAN and HSE06, on an earlier build, or from further HSE06 relaxations that bettered it. HSE06 relaxed those starts. To find two states that a downhill path joins, one charge's structure is then given the other charge and relaxed. Each method relaxed both states at those spins, and followed each along the line through the minima, with closed shells kept unpolarised. Lower electronic states were searched for at both minima's structures, and not at the other points. The points take a looser SCF tolerance than the default, which moved a test's energy by under 0.2 meV. Where the carrier leaves its orbital on the defect, the difference of the two curves is extended as a straight line. Levels have Kumagai and Oba's correction (Phys. Rev. B 89, 195205), and count from that method's own band edges. The ions beyond the cell are added, as a second vibration that a point charge displaces, to the relaxation energies, Huang–Rhys factors, light, barriers and cross-sections. Cross-sections follow Alkauskas, Yan and Van de Walle (Phys. Rev. B 90, 075202), on each method's anharmonic curves. All take HSE06's electron–phonon coupling with the bands within 26 meV of the edge, uncorrected for the cell's charge, and a point charge's Sommerfeld factor at HSE06's harmonic mean mass. That analysis is by our own code. There is no spin–orbit coupling, dispersion term, vibrational entropy or narrowing of the gap by vibrations.", "lab_check": {"result": "This kind missed most of the marks that were set before it was compared with measurements. Only its levels passed. The figures are HSE06's, mostly for Si, Ge and GaN, and no gate oxide or silicon nitride was checked.", "levels": "Passed in HSE06 and DD-r²SCAN, and missed in the other two. 55 of 57 were found, and missed by 0.13 eV on average (10% of the gap), and by up to 0.67. DD-r²SCAN's missed by 0.13, HISS's by 0.18 and r²SCAN's by 0.28. Differences within a host missed by 0.14 eV, which is 90% of their mean size, though those over 0.2 eV had the right sign in 93% of pairs. The only three in oxides (Ga₂O₃ and ZnO) were all about 0.4 eV too shallow (34 to 71% of their depth). HSE06's gaps of GaN and AlN are 8% too narrow, and the other hybrids' 5 to 16% too wide. Oxides' gaps may be further off.", "relaxation_energies": "Missed. 20 were too large by 0.17 eV on average (53% of the measured mean), as an offset and not a factor, and the other hybrids' were larger still. In GaN about 0.07 eV of that comes from how the measured ones are defined. Changes within a host were good to 28%, and those over 0.1 eV had the right sign in 96% of pairs. Ten phonon energies were 37% too low, largely as they leave out the ions beyond the cell.", "light": "Missed. All 16 energies were too low, by 0.45 eV on average (17%; DD-r²SCAN's missed by 12% and HISS's by 11%) and by up to 1.3 in ZnO, though changes over 0.2 eV within a host all had the right sign. Ten widths in GaN were within 11% on average, but their order was unreliable.", "cross_sections": "Missed badly. 30 of 44 got a value. The 16 that release under three times their relaxation energy were off by a median factor of 10, and by up to 10⁵. The other 14 were off by a median factor of about 6,000, and by up to 10¹⁰ or more, nearly all too low, as were all 7 at attractive centres.", "barriers": "Missed. The cross-sections' own had a value for only 11, which missed by 0.02 eV on average, or as much as their size. Of the 16 classical barriers on the curves, 8 were under 0.1 eV, and the rest were 0.12 to 2.3 eV. So a high barrier or a small cross-section here doesn't show that the real capture is slow."}, "known_error": "A random sample, of 69 levels of 25 defects, was repeated in HSE06 in a cell about twice as large, at one k-point. In gaps over 2 eV the levels moved by 0.3% of the gap on average, the relaxation energies by 1.5% of their mean and the barriers by 5% of theirs. In narrower gaps those were 1.3%, 7% and 27%, the last mostly in a few cases. Cross-sections typically moved under twofold, but at worst by over 10⁵ (in Ge). By the later, fuller set of those repeats, about one in nine distances between the minima, and one in seven Huang–Rhys factors, moved by 10% or more. Searching 26 crossings in all coordinates changed their barriers by about 20% of their mean, and lowered 5 by over 0.1 eV. In a small cell, VASP's HSE06 repeated 172 sums of the two relaxation energies to 0.3% of their mean in the wider gaps, and to 0.5% in the narrower. In one more it ended in another electronic state, and was 55% higher. A barrier that rests on an extended curve is rough. Searching 61 defects again, with three times the random moves, found a lower state at 7 of their 183 stable charges (4%).", "definitions": "Q is the mass-weighted distance along the straight line from the higher charge's minimum (x = 0) to the lower's (x = 1). A charge's relaxation energy is its energy at the other's structure above its own minimum. Its phonon energy is from the cell's curvature along Q about that minimum, and its Huang–Rhys factor counts the phonons in its relaxation. A barrier on the curves is the least classical energy at which the two states meet, with the carrier at its band's edge. Tunnelling or a crossing off the line can make a real activation energy far lower, and a repulsive centre's field adds to it. Marcus's is (released − λ)²/4λ, for the mean relaxation energy λ, where the two are within twofold. A capture is inverted if it releases more than the final charge's relaxation energy. Light's energies are vertical ones, between the level and that band's edge. They're given where they lie in the gap and both charges keep the carrier on the defect, and don't show that it glows. A width is at half height, for a Gaussian. It takes one vibration along the line for all those in the cell, and so is narrower than they would give wherever soft and stiff ones both take part. A cross-section is for direct capture by many phonons alone, into one final structure, and is the coefficient over √(3kT/m), with the density-of-states mass. It leaves out capture through excited or hydrogen-like states, other vibrations, Auger capture and light, so a real one can be far larger. The carrier is taken to be in its band, though many oxides trap holes by themselves. A host's atom between the sites, with an empty site beside it, has sometimes just swung aside by about 1 Å, with its bonds whole. A small v is a vacancy.", "band_gap_eV": {"HSE06": 3.14, "DD-r²SCAN": 3.5, "HISS": 3.68, "r²SCAN": 2.61}, "level_above_valence_band_eV": {"HSE06": 0.26, "DD-r²SCAN": 0.39, "HISS": 0.4, "r²SCAN": 0.0}, "distance_between_the_minima_u½Å": {"HSE06": 1.81, "DD-r²SCAN": 1.93, "HISS": 2.05, "r²SCAN": 1.59}, "longest_move_of_an_atom_Å": {"HSE06": 0.2, "DD-r²SCAN": 0.22, "HISS": 0.24, "r²SCAN": 0.18}, "part_of_each_relaxation_energy_from_ions_beyond_the_cell_eV": 0.09, "states": [{"charge": 1, "net_spin_μB": 1, "structure_in_HSE06": "One O lies between the sites, with 1 C at 1.31 Å and 1 Si at 1.71 Å. One O lies 0.76 Å from a 4-fold site of C, with 1 C at 1.32 Å and 1 Si at 1.64 Å. Those two atoms are 2.06 Å apart. Of the host's other atoms, these have drawn apart: Si–C from 1.90 to 2.50 Å and C–Si from 1.88 to 2.71 Å.", "relaxation_is_a_rough_one_from_an_extended_curve_in": "r²SCAN", "relaxation_energy_eV": {"HSE06": 0.52, "DD-r²SCAN": 0.52, "HISS": 0.66, "r²SCAN": 0.35}, "phonon_energy_meV": {"HSE06": 36, "DD-r²SCAN": 34, "HISS": 37, "r²SCAN": 34}, "Huang_Rhys_factor": {"HSE06": 13.0, "DD-r²SCAN": 13.0, "HISS": 16.0, "r²SCAN": 8.6}}, {"charge": 0, "net_spin_μB": 0, "structure_in_HSE06": "One O lies between the sites, with 1 C at 1.38 Å and 1 Si at 1.74 Å. One O lies 0.75 Å from a 4-fold site of C, with 1 C at 1.41 Å and 2 Si at 1.68 to 1.90 Å. Those two atoms are 2.09 Å apart. Of the host's other atoms, these have drawn apart: C–Si from 1.88 to 2.71 Å.", "relaxation_energy_eV": {"HSE06": 0.7, "DD-r²SCAN": 0.73, "HISS": 0.82, "r²SCAN": 0.58}, "phonon_energy_meV": {"HSE06": 45, "DD-r²SCAN": 44, "HISS": 44, "r²SCAN": 45}, "Huang_Rhys_factor": {"HSE06": 14.0, "DD-r²SCAN": 15.0, "HISS": 17.0, "r²SCAN": 12.0}}], "electron_capture": {"reaction": "O_i–O_i(+1) + e⁻ → O_i–O_i(0)", "centre": "attractive", "energy_released_eV": {"HSE06": 2.88, "DD-r²SCAN": 3.11, "HISS": 3.28, "r²SCAN": 2.6}, "barrier_on_the_curves_eV": {"HSE06": "over 2.5", "DD-r²SCAN": "over 2.5", "HISS": "over 2.5"}, "Marcus's_barrier_eV": {"HSE06": 2.1, "DD-r²SCAN": 2.46, "HISS": 2.19, "r²SCAN": 2.44}, "emitted_light_eV": {"HSE06": 2.18, "DD-r²SCAN": 2.38, "HISS": 2.46, "r²SCAN": 2.02}, "its_width_at_0_K_eV": {"HSE06": 0.43, "DD-r²SCAN": 0.43, "HISS": 0.44, "r²SCAN": 0.41}, "doubts_on_the_cross_section": "In HSE06 the capture releases over three times its relaxation energy, where one vibration gives far too little, and other routes usually take over. An attractive centre often captures much faster through its hydrogen-like states.", "direct_multiphonon_cross_section_at_300_K_cm²": {"HSE06": "under 1e-24", "DD-r²SCAN": "under 1e-24", "HISS": "under 1e-24", "r²SCAN": "under 1e-24"}, "in_HSE06": {"coupling_eV_per_u½Å": 0.014, "coupling_taken_at": "O_i–O_i(0)", "Sommerfeld_factor_at_300_K": 9.5}}, "hole_capture": {"reaction": "O_i–O_i(0) + h⁺ → O_i–O_i(+1)", "centre": "neutral", "energy_released_eV": {"HSE06": 0.26, "DD-r²SCAN": 0.39, "HISS": 0.4, "r²SCAN": 0.0}, "barrier_on_the_curves_eV": {"HSE06": 0.05, "DD-r²SCAN": 0.01, "HISS": 0.04}, "Marcus's_barrier_eV": {"HSE06": 0.05, "DD-r²SCAN": 0.02, "HISS": 0.04, "r²SCAN": 0.11}, "absorbed_light_that_frees_the_carrier_eV": {"HSE06": 0.96, "DD-r²SCAN": 1.12, "HISS": 1.22, "r²SCAN": 0.59}, "doubts_on_the_cross_section": "With the coupling at O_i–O_i(0) instead, HSE06 gives 1.7e-15 cm².", "direct_multiphonon_cross_section_at_300_K_cm²": {"HSE06": 1.6e-16, "DD-r²SCAN": 7.5e-16, "HISS": 3.1e-16, "r²SCAN": 6.4e-18}, "its_range_among_the_hybrids_in_decades": 0.7, "in_HSE06": {"coupling_eV_per_u½Å": 0.0082, "coupling_taken_at": "O_i–O_i(+1)", "Sommerfeld_factor_at_300_K": 1.0, "coefficient_at_300_K_cm³_per_s": 1.5e-09, "cross_section_cm²": {"150 K": 1.9e-16, "450 K": 1.6e-16}, "its_activation_energy_near_300_K_eV": 0.0}}, "agreement_between_methods": {"the_level_lies": {"in the gap's lower half": "HSE06, DD-r²SCAN, HISS and r²SCAN"}, "the_lower_barrier_on_the_curves_is": {"the hole's": "HSE06, DD-r²SCAN, HISS and r²SCAN"}, "the_electron's_capture_is": {"inverted": "HSE06, DD-r²SCAN, HISS and r²SCAN"}, "the_hole's_capture_is": {"not inverted": "HSE06, DD-r²SCAN, HISS and r²SCAN"}, "range_of_λ_among_the_hybrids_as_percent_of_its_mean": 19}, "atoms_in_HSE06": {"orbital_that_takes_the_carrier": "By Löwdin's projections at x = 0.5 and one k-point, which can make like atoms differ, it has 22% on O1 (mostly p), 18% on C1 (mostly p), 8% on O2 (mostly p), 6% on C2 (mostly p), 6% on C3 (mostly p) and 6% on Si6 (mostly p), and 5% on the half of the atoms that is furthest from the defect.", "bonds_and_near_distances_that_change_most_Å_from_+1_to_0": ["Si2–O2 2.241 → 1.903", "Si4–O1 2.353 → 2.151", "Si3–O1 2.349 → 2.161", "C1–O2 1.324 → 1.406", "C1–O1 1.311 → 1.380", "C1–Si6 1.914 → 1.848"], "columns": "atom | place at x = 0, in Å from the defect's middle | move to x = 1, in Å | moments at x = 0 and 1, in μB | Bader charges likewise", "nearest_atoms": ["O1 | -0.02 -0.94 -0.41 | 0.01 -0.18 -0.03 | 0.21 0.00 | -1.39 -1.47", "O2 | 0.02 0.94 0.41 | -0.01 -0.08 -0.19 | 0.11 0.00 | -1.47 -1.51", "C1 | -0.01 -0.33 0.75 | 0.00 -0.10 0.01 | 0.20 0.00 | 0.19 -0.31", "Si1 | 0.00 2.32 1.29 | 0.00 -0.09 -0.09 | 0.01 0.00 | 2.98 2.97", "Si2 | -0.01 0.17 -1.70 | 0.00 0.03 0.13 | 0.01 0.00 | 2.93 2.98", "C2 | -1.62 -0.69 -2.10 | 0.00 0.05 0.01 | 0.04 0.00 | -2.80 -2.84", "Si3 | -1.56 -2.46 -1.32 | 0.03 0.06 0.04 | 0.01 0.00 | 2.85 2.85", "Si4 | 1.54 -2.45 -1.32 | -0.04 0.06 0.04 | 0.01 0.00 | 2.85 2.86", "C3 | 1.61 -0.69 -2.10 | 0.00 0.05 0.01 | 0.04 0.00 | -2.81 -2.84", "Si5 | -1.74 -0.89 1.36 | 0.03 0.01 0.00 | 0.07 0.00 | 2.85 2.87", "Si6 | 1.72 -0.88 1.37 | -0.03 0.01 0.00 | 0.07 0.00 | 2.85 2.87"]}, "curves_in_HSE06": {"columns": "x | Q in u½Å | the cell's energy in eV above its own minimum, of O_i–O_i(+1) | of O_i–O_i(0). Brackets mark a point that the curve leaves out, as one charge's electrons are changing their state there or before it, and a dash one that wasn't obtained.", "points": ["-2.03 | -3.68 | 2.601 | 5.093", "-1.52 | -2.76 | 1.410 | 3.548", "-1.03 | -1.87 | 0.621 | 2.333", "-0.54 | -0.99 | 0.162 | 1.380", "0.00 | 0.00 | 0.000 | 0.615", "0.25 | 0.45 | 0.030 | 0.362", "0.50 | 0.91 | 0.116 | 0.171", "0.75 | 1.36 | 0.251 | 0.046", "1.00 | 1.81 | 0.431 | 0.000", "1.45 | 2.62 | (0.709) | 0.192", "1.76 | 3.20 | – | 0.658", "2.05 | 3.72 | – | 1.464", "2.31 | 4.19 | – | 2.676"]}, "host_crystal": {"primitive_cell_Å": ["3.0779 0.0000 0.0000", "-1.5390 2.6655 0.0000", "0.0000 0.0000 10.0772"], "supercell_matrix": [[0, 4, 0], [2, -1, -1], [-5, -2, 0]], "nearest_image_Å": 12.3, "means_over_directions_in_r²SCAN": {"optical_permittivity": 6.64, "static_permittivity": 10.0, "mean_longitudinal_optical_phonon_meV": 121}, "masses_of_one_band_and_valley_in_HSE06": {"electron": {"density_of_states": 0.35, "harmonic_mean": 0.34}, "hole": {"density_of_states": 1.6, "harmonic_mean": 0.68}}}, "notes_on_the_results": {"notes_with_values_in_HSE06_unless_they_name_another_method": ["This O_i–O_i(+1) lies 0.09 eV above the lowest that was found at that charge, and so is metastable. The level between the two charges' lowest states is at 0.35 eV from the valence band's edge.", "O_i–O_i(+1) is never the lowest charge (a negative U), by at least 0.20 eV: +2 and 0 are equal at 0.54 eV from the valence band's edge."]}, "run_times": ["HSE06 relaxation and search for lower electronic states in our DFT code, 4 runs (162 atoms): 24 to 32 s each on one H100.", "HSE06 in our DFT code: both charges' relaxations, the points of both curves, and the searches for lower electronic states (162 atoms): 185 s on one H100.", "HSE06 relaxation of the perfect supercell, and band edges in the primitive cell, in our DFT code (160 atoms): 17 s on one H200.", "HSE06 electron–phonon couplings with the band edges in our DFT code (162 atoms): 141 s on one H100.", "DD-r²SCAN in our DFT code: both charges' relaxations, the points of both curves, and the searches for lower electronic states (162 atoms): 282 s on one H100.", "DD-r²SCAN relaxation of the perfect supercell, and band edges in the primitive cell, in our DFT code (160 atoms): 22 s on one H200.", "HISS in our DFT code: both charges' relaxations, the points of both curves, and the searches for lower electronic states (162 atoms): 235 s on one H100.", "HISS relaxation of the perfect supercell, and band edges in the primitive cell, in our DFT code (160 atoms): 24 s on one H200.", "r²SCAN in our DFT code: both charges' relaxations, the points of both curves, and the searches for lower electronic states (162 atoms): 1,313 s on 32 vCPUs (AMD EPYC 9755).", "r²SCAN relaxation of the perfect supercell, and band edges in the primitive cell, in our DFT code (160 atoms): 27 s on 32 vCPUs (AMD EPYC)."]}